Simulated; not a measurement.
{"formula": "Bi3SeBr7", "space_group": "P3m1", "property": "Bader charges", "method": {"name": "r²SCAN+rVV10, with Bader's analysis of the density", "program": "our DFT code", "known_error": "In our tests on over 100 crystals, our DFT code's and VASP's mean charges of an element differed by 0.01 e in the median, and by about 0.3 e at most, in perchlorates, where our DFT code's match a calculation with all the electrons."}, "notes": ["A Bader charge is not an oxidation state: in a salt it's usually smaller, and in an alloy it also counts how the atoms share the space.", "Our own script averages the atoms' charges, and gives any maximum of the density on a bond between two like atoms of a non-metal or metalloid to those atoms.", "The values leave out spin–orbit coupling.", "The remaining notes are on the crystal's structure and ground state.", "Without spin–orbit coupling, the gap in r²SCAN+rVV10 of a compound of Pb, Bi or Po can be far wider than the real one, as it is in PbTe and Bi₂Te₃.", "With spin–orbit coupling a gap in r²SCAN+rVV10 is usually too narrow, so it needn't be nearer the real one than the gap without."], "values": {"mean_charges_e": {"Bi": 1.41, "Se": -0.65, "Br": -0.51}, "mean_basin_volumes_Å3": {"Bi": 22.6, "Se": 35.2, "Br": 38.3}}, "structure": {"cell": {"a": 8.219, "c": 6.372}, "sites": [["Bi", "3d", 0.1618, 0.8382, 0], ["Se", "1a", 0, 0, 0.2548], ["Br", "1b", "1/3", "2/3", 0.7138], ["Br", "3d", 0.5015, 0.4985, 0.249], ["Br", "3d", 0.8341, 0.1659, 0.7344]], "relaxed_in": "r²SCAN+rVV10", "starting_structure": "a calculated one, made by putting other elements into a structure from the Materials Project or the Crystallography Open Database and relaxing it with the learned potential PET-OMat"}, "ground_state": {"method": "r²SCAN+rVV10", "program": "our DFT code", "energy_above_hull_meV_per_atom": 6, "magnetic_order": "none"}, "run_times": {"this_property": ["Our DFT code, r²SCAN+rVV10 single point with Bader charges (11 atoms, 150 k-points): 53 s on 4 vCPUs (Intel Xeon)."]}}